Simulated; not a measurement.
{"defect": "Ga in place of Al", "place": "0.5 Å into the amorphous Al₂O₃ from interface 1, amorphous In₃GaZn₂O₈ under amorphous Al₂O₃", "stack": "amorphous Al₂O₃ on amorphous In₃GaZn₂O₈", "series": ["Ga on the Al site of amorphous Al₂O₃ in a stack of amorphous Al₂O₃ on amorphous In₃GaZn₂O₈, by its depth at interface 1, amorphous In₃GaZn₂O₈ under amorphous Al₂O₃"], "model": "The clean cell has 270 atoms and is 11.0 × 11.0 Å in the plane. It repeats 15 Å of amorphous In₃GaZn₂O₈ and 12 Å of amorphous Al₂O₃, with no vacuum. The periodic stack has 15 Å of amorphous In₃GaZn₂O₈ and 12 Å of amorphous Al₂O₃, with two abrupt interfaces and no hydrogen. Both glasses were melted and quenched together, with walls to keep their cations from mixing, on the learned potential NEP89, and then annealed on the learned potential PET-MAD, while a restraint kept the layers from polarising along the normal. This one was chosen from 8 that r²SCAN relaxed, by their energies, gaps, built-in fields and odd coordinations. It was quenched as InGaZnO₄, and In then replaced half of the Ga, evenly in depth and on the sites with more neighbours. r²SCAN aged it by keeping whichever of 882 local disturbances lowered it, and relaxed its atoms and its period at a fixed area. The glass rearranged on that replacement, with atoms moving by up to 2.1 Å, so a site may have other neighbours than in the InGaZnO₄ stack. It is one model of many possible local structures.", "method": "Plane-wave PAW DFT in our DFT code, with waves that fade out about a cutoff of 510 eV and end at 561, the one k-point (¼, ¼, ¼) and 0.01 eV of Gaussian smearing. The meta-GGA r²SCAN and the screened hybrid HSE06 each relaxed all the atoms, at a fixed lattice. The learned potential PET-MAD, which knows no charge, relaxed 48 starts near this site and proposed 12 forms. Rough neutral single points, and then the relaxed states' orbitals, suggested which charges could be stable with the Fermi level between about -0.1 and 3.9 eV on HSE06's scale below. No charge past ±4 was tried, nor past ±2 in a cell that differs from the clean one only by an O atom or an added H. r²SCAN relaxed the likeliest forms, and some that were built by rule, with the charge 0 or −1. In each charge that it held, it also relaxed any new form among the lowest two that another learned potential found from those forms and 32 or more distortions. That search had two rounds, whose starts and forms are counted together, repeats included. The second had more and other distortions, and handed up to twice as many forms to r²SCAN. HSE06 relaxed the lowest of them and further starts, with the charge 0 or −1. Each charge's lowest state was then solved again, in every functional, with a free spin and a search for lower electronic states. A charge counts only if it stays at the defect. Its periodic images are removed by this study's own solution of Komsa and Pasquarello's model, with a Gaussian charge and a fitted dipole between layers of calculated permittivity, lined up at the far atoms. As a check, HSE06 relaxed each state again in a cell of twice the area, without that search. A layer's band edges are calculated apart, in the same functional on a k-mesh, and lined up by the potential at its inner atoms. They are the bulk material's, and lack a thin layer's confinement, though a monolayer's are those of the lone sheet. A crystal's have r²SCAN's shift from spin–orbit coupling, which nothing else has, and a glass's lie in the tails of its bands. No energy has vibrations or temperature.", "known_errors": "Against 10 measured levels of dangling bonds at Si and SiC under SiO₂, HSE06 was 0.58 eV off on average (28% of the gap). That failed our check, as it did no better between like cases than predicting no change. On Si its +1/0 levels were on average 0.31 eV too low (28%), and its 0/−1 levels 0.13 eV too high (12%). On SiC those of a C adatom over a second-layer C, which may not be the measured centre, were 2.01 eV too high (62%). Against 46 measured levels of main-group defects in bulk crystals, placed in the middle of such stacks' channels, HSE06 gave a value for 43, and was 0.13 eV off on average (7% of the gap). That missed our marks, but beat predicting no change between like cases. Against 24 measured levels of transition metals placed likewise, HSE06 was 0.18 eV off on average (13% of the gap). That passed our check. Against 9 measured levels in insulators, which are less surely assigned, HSE06 gave a value for 7, and was 0.54 eV off on average (8% of the insulator's calculated gap), mostly too low. That missed our marks, but beat predicting no change between like cases. Against 36 measured valence offsets at insulators, HSE06 was 0.73 eV off on average (36% of their size), mostly too low. That missed our marks, but beat predicting no change between like cases. HSE06's isotropic hyperfine couplings were a median of 22% from 9 measured ones. That missed our marks, but beat predicting no change between like cases. A 4×4 k-mesh moved r²SCAN's formation energies of seven defects by up to 0.03 eV (about 1%) in a stack on Si that is 12 Å wide, and a Si vacancy's by 0.18 eV (about 5%) in one of 11 Å. The search for forms had one round unless the method says two, and it can miss a lower one, above all in a glass. After one round, a harder search put some charge over 0.1 eV lower in r²SCAN in 18 of 70 random defects, by 0.55 eV on average (19% of those formation energies) and up to 1.3. After two, a third round did so in 8 of 50 others, by 0.47 eV on average (23% of those formation energies) and up to 1.0. A state with fewer than two unpaired electrons had our DFT code's light search for lower electronic states, and its standard one lowered none of 180 such states. In 139 defects, VASP's r²SCAN levels on the same structures differed by 0.02 eV on average (0.8% of the first layer's HSE06 gap).", "notes": ["None of the other charges that were tried gave HSE06 a deep level in that range. This cell can't show a shallow level.", "The defect may have further levels in its own layer's wider gap, since a charge whose orbital lies in the bands of amorphous In₃GaZn₂O₈ can't be kept on it here.", "In HSE06 the valence band of amorphous Al₂O₃ reaches into the gap of amorphous In₃GaZn₂O₈, to 0.15 eV, so a level or a Fermi level under that lies in that band."], "conventions": "Edges, levels and orbitals count from each functional's own valence edge of amorphous In₃GaZn₂O₈, where that layer comes nearest to the defect. A formation energy has the Fermi level there, and exchanges atoms with α-Ga and fcc Al. A solid element has its r²SCAN structure, a dense k-mesh, and no spin unless it's Cr, Mn, Fe, Co or Ni. A hybrid's energy for a metal is a doubtful zero, as the program often warned there of an unstable state, and its search lowered Co and Ni by 0.1 to 0.3 eV an atom. Atoms keep their numbers in the clean stack. The near atoms' places count from the defect's centre, with z across the layers. Each is at its periodic image nearest that, so a bond may cross the cell's edge. An IAO charge is an atom's charge in our DFT code's intrinsic atomic orbitals.", "the_site_in_the_clean_stack_in_HSE06": {"atoms": [{"atom": "Al169", "bonds_angstrom": ["O 1.706", "O 1.739", "O 1.777", "O 1.799"], "bond_angles_degrees": [102.6, 102.9, 103.3, 104.4, 115.0, 129.2], "iao_charge": 1.34}]}, "band_edges_eV": {"HSE06": {"amorphous In₃GaZn₂O₈": {"valence": 0.0, "conduction": 2.26}, "amorphous Al₂O₃": {"valence": 0.15, "conduction": 5.59}}, "HISS": {"amorphous In₃GaZn₂O₈": {"valence": 0.0, "conduction": 3.19}, "amorphous Al₂O₃": {"valence": 0.06, "conduction": 6.57}}, "TASK": {"amorphous In₃GaZn₂O₈": {"valence": 0.0, "conduction": 2.07}, "amorphous Al₂O₃": {"valence": 0.03, "conduction": 6.15}}, "r²SCAN": {"amorphous In₃GaZn₂O₈": {"valence": 0.0, "conduction": 1.18}, "amorphous Al₂O₃": {"valence": 0.13, "conduction": 4.51}}}, "lowest held charges as the Fermi level rises through the gap of amorphous In₃GaZn₂O₈": {"HSE06": ["0"], "HISS": ["0"], "TASK": ["0"], "r²SCAN": ["0"]}, "charge_states": [{"charge": "0", "formation_energy_eV": {"HSE06": 2.93, "HISS": 3.19, "r²SCAN": 2.97}, "in_HSE06": {"net_spin_moment_mu_B": 0, "atoms": [{"atom": "Ga271", "bonds_angstrom": {"O254": 1.813, "O105": 1.825, "O119": 1.848, "O113": 1.866}, "bond_angles_degrees": [86.3, 103.0, 105.5, 113.5, 116.4, 131.8], "iao_charge": 1.14}, {"atom": "In40", "bonds_angstrom": {"O130": 2.079, "O78": 2.098, "O246": 2.135, "O103": 2.15, "O90": 2.164}, "iao_charge": 1.26, "iao_charge_in_the_clean_stack": 1.28}, {"atom": "O105", "bonds_angstrom": {"Al149": 1.743, "Ga271": 1.825, "Al153": 1.996}, "bond_angles_degrees": [93.6, 119.6, 120.3], "iao_charge": -0.86, "iao_charge_in_the_clean_stack": -0.91}], "new_bonds_angstrom": {"O105–Al153": 2.0, "O105–Ga271": 1.82, "O113–Ga271": 1.87, "O119–Ga271": 1.85, "O254–Ga271": 1.81}, "broken_bonds_angstrom": {"In40–O105": 3.14}, "largest_move_of_a_host_atom_angstrom": {"within 5 Å": 0.94, "beyond": 0.2}, "included_correction_for_periodic_images_eV": -0.01, "near_atoms_angstrom": {"Ga271": [0.0, 0.0, 0.0], "O254": [1.21, -0.03, 1.35], "O105": [0.5, -1.73, -0.32], "O119": [-0.17, 1.1, -1.48], "O113": [-1.67, 0.15, 0.82], "Al153": [1.47, -1.91, 1.41], "O268": [2.61, 0.38, -1.12], "Al180": [2.89, 0.54, 0.75], "Al146": [-2.07, 1.88, 1.22], "Al149": [-0.71, -2.9, -0.79], "Ga7": [-1.86, 1.81, -1.81], "In12": [1.66, 2.26, -1.49], "O133": [-0.5, 2.58, 1.8], "Al182": [-2.83, -1.2, 0.87], "O259": [2.33, 2.29, 0.55], "O134": [-2.3, -2.62, -0.06], "O82": [-0.23, -2.87, 1.98], "O130": [-0.91, -2.76, -2.52], "In40": [0.71, -1.84, -3.45], "O246": [2.07, -3.02, -2.31], "O90": [-0.19, -0.2, -4.54], "O103": [2.48, -0.82, -4.1], "O78": [1.04, -3.45, -4.75]}}, "change of HSE06's formation energy in a cell of twice the area, eV": 0.01, "higher_forms_without_the_electronic_search": {"HSE06": [{"eV_higher": 0.06, "net_spin_moment_mu_B": 0, "new_bonds_angstrom": {"O105–Ga271": 1.78, "O113–Ga271": 1.88, "O119–Ga271": 1.85, "O254–Ga271": 1.81}}], "r²SCAN": [{"eV_higher": 0.08, "net_spin_moment_mu_B": 0, "new_bonds_angstrom": {"O105–Ga271": 1.79, "O113–Ga271": 1.88, "O119–Ga271": 1.85, "O254–Ga271": 1.81}}]}}], "to_add_to_HSE06's_formation_energies_eV": {"with Al from amorphous Al₂O₃ that is in equilibrium with the element O": -7.49}, "charges_tried_and_not_held": {"HSE06": {"−1": "an electron lay in the stack's own empty states, wholly or in part"}, "r²SCAN": {"−1": "an electron lay in the stack's own empty states, wholly or in part"}}, "agreement_of_the_functionals": {"formation_energies_of_one_sign": "1 of 1"}, "run_times": ["r²SCAN relaxation in our DFT code (270 atoms): 64 s on 16 vCPUs (AMD EPYC).", "search of the defect's forms with the learned potential PET-MAD, 2 runs (270 atoms): 226 to 380 s each on 16 vCPUs (AMD EPYC).", "r²SCAN single point with a search for lower states in our DFT code (270 atoms): 129 s on 16 vCPUs (AMD EPYC).", "r²SCAN rough single points on the proposed forms in our DFT code, 4 runs (270 atoms): 67 to 191 s each on 16 vCPUs (AMD EPYC, AMD EPYC 9755).", "r²SCAN relaxation in our DFT code, 6 runs (270 atoms): 13 to 21 s each on one H100.", "relaxations with a learned potential, and not DFT, 2 runs (270 atoms): 10 to 15 s each on one shared H100.", "r²SCAN single point with a search for lower states in our DFT code (270 atoms): 13 s on one H100.", "HSE06 relaxation in our DFT code, 2 runs (270 to 540 atoms): 25 to 32 s each on one H200.", "HSE06 single point with a search for lower states in our DFT code (270 atoms): 598 s on 32 vCPUs (AMD EPYC).", "HSE06 relaxation in our DFT code, 4 runs (270 to 540 atoms): 25 to 61 s each on one H100.", "HSE06 single point with a search for lower states in our DFT code (270 atoms): 37 s on one H100.", "HISS single point with a search for lower states in our DFT code (270 atoms): 68 s on one H100.", "HISS single point with a search for lower states in our DFT code (270 atoms): 909 s on 32 vCPUs (Intel Xeon).", "TASK single point with a search for lower states in our DFT code (270 atoms): 13 s on one H100.", "TASK single point with a search for lower states in our DFT code (270 atoms): 136 s on 16 vCPUs (AMD EPYC)."]}